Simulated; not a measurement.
{"formula": "Ca2Ge7O16", "space_group": "P-4b2", "property": "band gap", "method": {"name": "HSE06, without phonons or spin–orbit coupling, but for the values that name the coupling", "program": "dft"}, "notes": ["HSE06's band edges were sought on its k-mesh, at points where the ground state's bands lie at or near their edges, and where its own levels pointed to a narrower gap. So a place that symmetry doesn't fix is usually taken from those bands, and is only rough.", "Coordinates of k are in the reciprocal axes of the conventional cell."], "values": {"band_gap_eV": 5.06, "gap_type": "indirect, but nearly direct", "valence_top_at": "near k = (0.5, 0.5, 0.28)", "conduction_bottom_at": "Γ", "least_direct_gap_eV": 5.08, "least_direct_gap_at": "Γ", "band_gap_with_spin_orbit_eV": 5.06}, "measured": ["Measured: optical gap 5.5 eV (powder, diffuse reflectance)."], "structure": {"cell": {"a": 11.372, "c": 4.651}, "sites": [["Ca", "4g", 0.1648, 0.6648, 0], ["Ge", "2d", 0, 0.5, 0.5], ["Ge", "4g", 0.3664, 0.8664, 0], ["Ge", "8i", 0.0666, 0.1875, 0.4904], ["O", "8i", 0.001, 0.3833, 0.2519], ["O", "8i", 0.0279, 0.2805, 0.7759], ["O", "8i", 0.0678, 0.8598, 0.3387], ["O", "8i", 0.1698, 0.2343, 0.2312]], "relaxed_in": "r²SCAN", "starting_structure": "a measured one from the Crystallography Open Database"}, "ground_state": {"method": "r²SCAN", "program": "dft", "energy_above_hull_meV_per_atom": 2, "band_gap_eV": 3.85, "magnetic_order": "none"}, "notes_on_the_results": {"notes": ["Spin–orbit coupling doesn't change the gap in r²SCAN on this structure, and so is taken not to change HSE06's."], "on_the_method": {"known_error": "In our tests on crystals other than halides to which it gave 4 to 6 eV, HSE06 missed 14 measured band gaps by 0.4 eV on average, nearly always too narrow, and 28 edges of absorption by as much, either way."}}, "run_times": {"this_property": ["HSE06 single point with band energies (50 atoms, 8 k-points, bands at 1 k-point): 2.8 min on 16 vCPUs (AMD EPYC).", "r²SCAN+SOC single point with band energies (50 atoms, 16 k-points, with a search for the band edges): 81 min on 16 vCPUs (Intel Xeon).", "Together these used 22 vCPU-hours.", "Of these, the runs added for a study of the band edges with spin–orbit coupling used 21 vCPU-hours."]}}